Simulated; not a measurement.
{"formula": "Mg2ScPN4", "space_group": "Pmn2_1", "property": "piezoelectric response", "method": {"name": "r²SCAN, from the Berry phases and stresses of strained cells, the Born charges and the vibrations at Γ, at 0 K", "program": "dft", "known_error": "In our tests of r²SCAN on three crystals like wurtzite, d₃₃ was 2 to 20% from the measured one, and a soft crystal's coefficients, or those whose electrons' and atoms' parts largely cancel, can be much further off."}, "notes": ["The coefficients are the independent ones of one domain, in Voigt's notation, with x along a and y in the plane of a and b. e is for a held strain, and d for a free crystal. Both change sign in the inverted crystal.", "The remaining notes are on the crystal's structure and ground state.", "The gap in r²SCAN is typically 20 to 30% too narrow, by our tests."], "structure": {"cell": {"a": 6.576, "b": 5.624, "c": 5.061}, "sites": [["Mg", "4b", 0.2466, 0.1687, 0], ["Sc", "2a", 0, 0.3514, 0.4945], ["P", "2a", 0, 0.6761, 0.0139], ["N", "2a", 0, 0.3913, 0.9169], ["N", "2a", 0, 0.6855, 0.3401], ["N", "4b", 0.2111, 0.8102, 0.9113]], "relaxed_in": "r²SCAN", "starting_structure": "a calculated one from the Alexandria database"}, "values": {"largest_longitudinal_e_C_per_m2": 2.02, "largest_longitudinal_d_pC_per_N": 16.9, "largest_shear_d_pC_per_N": 20.3, "size_of_hydrostatic_d_pC_per_N": 3.7, "largest_longitudinal_g_mV_m_per_N": 108, "largest_thickness_coupling_k2_percent": 14.9, "largest_shear_thickness_coupling_k2_percent": 19.7, "largest_clamped_film_e31f_C_per_m2": 2.04, "largest_harvesting_figure_GPa": 31.7, "e_C_per_m2": {"e15": -0.28, "e24": -0.37, "e31": -0.84, "e32": -0.66, "e33": 2.02}, "d_pC_per_N": {"d15": -2.9, "d24": -4.8, "d31": -8.8, "d32": -4.3, "d33": 16.9}, "elastic_constants_GPa": {"C11": 267, "C12": 132, "C13": 123, "C22": 244, "C23": 92.5, "C33": 208, "C44": 76.3, "C55": 97.5, "C66": 78.1}}, "ground_state": {"method": "r²SCAN", "program": "dft", "energy_above_hull_meV_per_atom": 92, "magnetic_order": "none"}, "notes_on_the_results": {"notes": ["The longitudinal e is largest in size along c, at +2.02 C/m². Of that, −0.52 comes from the electrons with the atoms held, and +2.54 from the atoms' shifts.", "A plate's most nearly longitudinal thickness vibration has a coupling k² of up to 14.9%, with the plate's normal along c. Along it, the static permittivity with the cell held is 12.6, and the stiffness against stretching is 208 GPa. A shear thickness vibration's k² is up to 19.7%, with the normal along (x, y, z) = (0.57, 0.00, 0.82). Its motion is along (x, y, z) = (0.76, 0.00, −0.65), with an e of 1.22 C/m² in size and a stiffness at zero field of 58.6 GPa. The static permittivity along that normal is 11.8.", "In a film that its substrate holds in the plane, the transverse coefficient e₃₁,f, which is the charge on its faces for a stretch in the plane, is up to 2.04 C/m² in size, with the film's normal along c. With that normal, e₃₁,f is −2.04 C/m² for a stretch along (x, y, z) = (1.00, 0.00, 0.00), against −1.56 for one across that. Of the −2.04, +0.52 comes from the electrons with the atoms held, and −2.56 from the atoms' shifts. The harvesting figure e₃₁,f²/ε is up to 31.7 GPa, with the normal along c, where the film's relative permittivity is 14.8.", "In size, the largest longitudinal d is 16.9 pC/N, along c. The largest voltage coefficient g of a plate with electrodes on its faces, which is d over the free crystal's permittivity, both along its normal, is 108 mV m/N, along c. The largest shear coefficient of any cut is 20.3 pC/N in size, with the field along (x, y, z) = (0.56, 0.00, 0.83), and the shear in a plane that contains the field. The hydrostatic coefficient, which is the polarisation that an equal pressure on all sides gives, is 3.7 pC/N in size. For a field along the polar axis, in whichever sense gives the larger result, the least of the three principal strain coefficients is −8.8 pC/N."]}, "run_times": {"this_property": ["r²SCAN DFPT Γ-point phonons, permittivity and Born charges with their ground state (16 atoms, 48 k-points, further k-points of its own for the field's response): 42 s on 16 vCPUs (Intel Xeon).", "r²SCAN single point with Berry-phase polarisation, 7 runs (16 atoms, 100 k-points): 22 to 27 s each on 4 vCPUs (Intel Xeon), summing to 2.9 min.", "Together these used 23 vCPU-minutes."]}}